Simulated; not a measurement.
{"formula": "Ca2Pt4Sn3Bi", "space_group": "P-4m2", "property": "Bader charges", "method": {"name": "r²SCAN, with Bader's analysis of the density", "program": "our DFT code", "known_error": "In our tests on over 100 crystals, our DFT code's and VASP's mean charges of an element differed by 0.01 e in the median, and by about 0.3 e at most, in perchlorates, where our DFT code's match a calculation with all the electrons."}, "notes": ["Sites are numbered by element in the order of the structure's list, and are given only where an element's atoms differ by 0.05 e or more.", "A Bader charge is not an oxidation state: in a salt it's usually smaller, and in an alloy it also counts how the atoms share the space.", "Our own script averages the atoms' charges, and gives any maximum of the density on a bond between two like atoms of a non-metal or metalloid to those atoms.", "Electrons between the atoms, as in an electride, count as an atom's unless the density has a maximum there.", "The values leave out spin–orbit coupling."], "structure": {"cell": {"a": 4.661, "c": 10.651}, "sites": [["Ca", "2g", 0, 0.5, 0.2323], ["Pt", "1a", 0, 0, 0], ["Pt", "1b", 0.5, 0.5, 0], ["Pt", "2g", 0, 0.5, 0.6363], ["Sn", "1c", 0.5, 0.5, 0.5], ["Sn", "2g", 0, 0.5, 0.8792], ["Bi", "1d", 0, 0, 0.5]], "relaxed_in": "r²SCAN", "starting_structure": "a calculated one from the Alexandria database"}, "values": {"mean_charges_e": {"Ca": 1.49, "Pt": -1.24, "Sn": 0.55, "Bi": 0.35}, "charges_of_unlike_sites_e": {"Pt1": -1.14, "Pt2": -1.13, "Pt3": -1.35, "Sn1": 0.47, "Sn2": 0.59}, "mean_basin_volumes_Å3": {"Ca": 15.3, "Pt": 27.8, "Sn": 21.5, "Bi": 25.3}}, "ground_state": {"method": "r²SCAN", "program": "our DFT code", "energy_above_hull_meV_per_atom": 97, "magnetic_order": "none"}, "run_times": {"this_property": ["Our DFT code, r²SCAN single point with Bader charges (10 atoms, 384 k-points): 49 s on 4 vCPUs (Intel Xeon)."]}}